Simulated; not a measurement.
{"formula": "Ca3NbN3", "space_group": "Cmcm", "property": "quasiparticle band gap", "method": {"name": "G₀W₀ from r²SCAN, without phonons or spin–orbit coupling, but for the values that name the coupling", "program": "dft", "known_error": "In our tests on nine chalcogenides, nitrides and silicides of early transition metals, G₀W₀ from r²SCAN missed the measured gap by 0.15 eV on average, and was usually too wide."}, "notes": ["For the gap with spin–orbit coupling, each band edge is moved as the coupling moves it in r²SCAN.", "The DFT code gives the quasiparticle levels, and our own scripts extrapolate them in plane waves and k-points and interpolate them onto a denser mesh of k-points.", "Coordinates of k are in the reciprocal axes of the conventional cell."], "caution": "Some of these results are doubtful; see the notes after them.", "values": {"band_gap_eV": 1.4, "gap_type": "direct, or nearly so", "valence_top_at": "zone-boundary point k = (0, 0, 0.5)", "conduction_bottom_at": "zone-boundary point k = (0, 0, 0.5)", "least_direct_gap_eV": 1.4, "numerical_error_eV": 0.06, "quasiparticle_weight_at_valence_top": 0.72, "quasiparticle_weight_at_conduction_bottom": 0.74, "gap_between_the_same_states_in_r²SCAN_eV": 0.94, "gap_between_the_same_states_with_bare_exchange_eV": 4.6, "band_gap_with_spin_orbit_eV": 1.4, "least_direct_gap_with_spin_orbit_eV": 1.4}, "structure": {"cell": {"a": 8.756, "b": 10.628, "c": 5.134}, "sites": [["Ca", "4c", 0, 0.107, 0.25], ["Ca", "8g", 0.2201, 0.3885, 0.25], ["Nb", "4c", 0, 0.6915, 0.25], ["N", "4c", 0, 0.8739, 0.25], ["N", "8g", 0.2033, 0.6175, 0.25]], "relaxed_in": "r²SCAN", "starting_structure": "a calculated one from the Open Quantum Materials Database"}, "ground_state": {"method": "r²SCAN", "program": "dft", "energy_above_hull_meV_per_atom": 5, "band_gap_eV": 0.9, "magnetic_order": "none"}, "notes_on_the_results": {"notes": ["Other k-points, in another valley or along a flat band, lie so near an edge in energy that whether the gap is direct is too close to tell. Taken at face value, the valence band is 0.04 eV lower at the zone-boundary point k = (0.5, 0.5, 0.5) than at the zone-boundary point k = (0, 0, 0.5).", "In r²SCAN the conduction-band bottom lies elsewhere, at a point near k = (0.33, 0, 0). G₀W₀ puts the band there 0.21 eV above its own bottom.", "On 64 k-points, with the screening and the empty bands cut off at 100 eV, G₀W₀'s gap is an unconverged 1.27 eV. Extrapolating the mesh, from 32 and 64 points, changes that by 0.00 eV. Extrapolating the basis, by runs with harder PAW files and cutoffs of up to 260 eV on a coarser mesh, and by a remainder that is fitted to higher cutoffs in small cells, changes it by +0.12 eV. The numerical error is about ±0.06 eV, mostly from the basis.", "Spin–orbit coupling changes r²SCAN's gap by under 0.02 eV."]}, "run_times": {"this_property": ["G₀W₀@r²SCAN quasiparticle energies with their ground state, 3 runs (14 atoms): from 23 s (32 k-points, 600 bands, 100 eV screening cutoff) to 42 s (64 k-points, 600 bands, 100 eV screening cutoff) on 16 vCPUs (Intel Xeon), summing to 92 s.", "G₀W₀@r²SCAN quasiparticle energies with their ground state, 3 runs (14 atoms, 2 k-points): from 11 s (600 bands, 100 eV screening cutoff) to 35 s (1,208 bands, 165 eV screening cutoff) on 4 vCPUs (Intel Xeon), summing to 67 s.", "r²SCAN+SOC single point with band energies (14 atoms, 72 k-points, with a search for the band edges over many further k-points): 18 s on 16 vCPUs (Intel Xeon).", "r²SCAN single point with band energies (14 atoms, 90 k-points, bands at 3 k-points): 21 s on 4 vCPUs (Intel Xeon).", "Together these used 35 vCPU-minutes."]}}